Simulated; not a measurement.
{"formula": "Li4PbSnO6", "space_group": "C2", "property": "phonon spectrum", "method": {"name": "harmonic phonons by finite displacements in r²SCAN", "program": "The DFT code for the forces and phonopy 4.13 for the dynamical matrices, with our own scripts for the force constants, their interpolation and the sums", "known_error": "In our tests of r²SCAN on insulators without moments, the highest optical frequency at Γ, without any longitudinal shift, was typically 1.3% from the measured one (91 crystals) and the entropy at 298 K 1.2% (62), with nine in ten within about 6 and 4%, but one soft polar mode was 30% too low. Those tests had phonopy's usual interpolation, and not this one, which hasn't been tested against measurement. It's least sure for the softest sound waves, which it can make too stiff or too soft, and so for the displacements, above all in layers, chains or molecules."}, "notes": ["The force constants are from frozen waves at 6 distinct wavevectors, on a superlattice that is at least 10 Å across.", "The LO–TO splitting is from Born charges and ε∞ found by perturbation theory with r²SCAN.", "The optical frequencies at Γ are without the shift of the longitudinal modes.", "The sums over the modes are given whether or not the crystal survives to each temperature, and leave out anharmonicity and thermal expansion.", "An instability between the calculated wavevectors could be missed, as could a weak one to a uniform strain.", "The Debye temperature is that of a Debye spectrum with the same mean frequency, and can lie far from the usual one, which rests on the sound waves.", "Wavevectors q are in the reciprocal axes of the conventional cell. After ≡ comes the shortest equivalent one.", "The vibrations are calculated without spin–orbit coupling, which can shift them with such heavy atoms.", "The remaining notes are on the crystal's structure and ground state.", "The gap in r²SCAN is typically 20 to 30% too narrow, by our tests."], "caution": "Some of these results are doubtful; see the notes after them.", "values": {"has_imaginary_modes": null, "highest_frequency_cm-1": 636, "optical_frequencies_at_gamma_cm-1": [76, 119, 138, 141, 183, 196, 201, 208, 218, 234, 246, 251, 265, 280, 290, 334, 345, 346, 354, 356, 389, 413, 421, 445, 452, 479, 480, 490, 519, 527, 538, 541, 572], "highest_longitudinal_frequency_at_gamma_cm-1": 636, "frequencies_at_zone_boundary_cm-1": {"q = (1, 0, 0) ≡ (0, 1, 0)": [2, 54, 92, 116, 140, 151, 164, 177, 186, 191, 196, 206, 231, 242, 254, 275, 296, 318, 342, 347, 352, 374, 375, 394, 398, 431, 443, 445, 473, 483, 504, 528, 549, 551, 598, 616], "q = (1/2, 1/2, 0)": [46, 84, 94, 129, 145, 148, 164, 180, 193, 194, 207, 215, 230, 242, 247, 267, 280, 301, 341, 349, 356, 363, 377, 394, 407, 424, 448, 461, 479, 501, 511, 516, 542, 552, 589, 615], "q = (0, 0, 1/2)": [54, 54, 84, 103, 111, 136, 187, 195, 201, 206, 213, 219, 226, 243, 257, 257, 281, 322, 325, 340, 346, 349, 360, 407, 424, 448, 455, 462, 475, 486, 496, 525, 535, 562, 601, 604], "q = (1, 0, 1/2) ≡ (0, 1, 1/2)": [56, 93, 114, 125, 128, 139, 154, 169, 190, 202, 215, 216, 236, 241, 247, 252, 275, 290, 316, 324, 342, 371, 377, 412, 419, 428, 456, 472, 484, 494, 512, 513, 545, 572, 574, 593], "q = (1/2, 1/2, 1/2)": [65, 71, 93, 114, 137, 145, 168, 172, 184, 194, 198, 205, 214, 240, 247, 251, 266, 321, 331, 345, 352, 366, 383, 394, 403, 431, 452, 454, 474, 491, 502, 532, 551, 560, 582, 604]}, "dispersion_cm-1": {"(ζ, 0, 0)": {"ζ = 0": [0, 0, 0, 76, 138, 140, 152, 184, 201, 208, 212, 218, 234, 247, 265, 280, 283, 320, 339, 346, 350, 354, 360, 413, 417, 421, 445, 476, 479, 489, 518, 527, 537, 541, 572, 635], "ζ = 1/2*": [60, 73, 96, 121, 142, 152, 161, 182, 185, 202, 207, 221, 225, 237, 245, 278, 282, 298, 341, 351, 360, 361, 369, 394, 402, 434, 448, 461, 471, 504, 507, 524, 536, 555, 587, 616], "ζ = 1": [2, 54, 92, 116, 140, 151, 164, 177, 186, 191, 196, 206, 231, 242, 254, 275, 296, 318, 342, 347, 352, 374, 375, 394, 398, 431, 443, 445, 473, 483, 504, 528, 549, 551, 598, 616]}, "(0, ζ, 0)": {"ζ = 0": [0, 0, 0, 76, 119, 141, 174, 183, 196, 208, 214, 219, 241, 246, 251, 280, 290, 334, 344, 345, 354, 356, 360, 389, 413, 422, 452, 471, 480, 490, 519, 526, 538, 541, 572, 634], "ζ = 1/2*": [17, 53, 70, 93, 132, 141, 166, 179, 192, 203, 204, 223, 230, 245, 252, 269, 307, 323, 336, 350, 354, 363, 369, 383, 417, 425, 438, 466, 469, 495, 509, 526, 545, 546, 581, 628], "ζ = 1": [2, 54, 92, 116, 140, 151, 164, 177, 186, 191, 196, 206, 231, 242, 254, 275, 296, 318, 342, 347, 352, 374, 375, 394, 398, 431, 443, 445, 473, 483, 504, 528, 549, 551, 598, 616]}, "(0, 0, ζ)": {"ζ = 0": [0, 0, 0, 81, 119, 138, 169, 183, 199, 201, 218, 219, 234, 246, 251, 265, 280, 301, 339, 346, 346, 354, 373, 413, 421, 445, 451, 479, 480, 489, 511, 527, 536, 541, 572, 621], "ζ = 1/4*": [35, 37, 72, 87, 113, 137, 180, 190, 197, 205, 217, 225, 230, 243, 246, 266, 273, 318, 337, 342, 345, 353, 362, 411, 422, 443, 452, 473, 480, 483, 507, 525, 526, 561, 581, 617], "ζ = 1/2": [54, 54, 84, 103, 111, 136, 187, 195, 201, 206, 213, 219, 226, 243, 257, 257, 281, 322, 325, 340, 346, 349, 360, 407, 424, 448, 455, 462, 475, 486, 496, 525, 535, 562, 601, 604]}}, "density_of_states": {"bin_width_cm-1": 40, "percent_of_modes": [1, 5, 5, 7, 9, 10, 9, 3, 10, 7, 6, 8, 6, 6, 5, 2]}, "mean_frequency_cm-1": 320, "mean_frequency_by_element_cm-1": {"Li": 283, "Pb": 140, "Sn": 208, "O": 394}, "debye_temperature_of_the_mean_frequency_K": 615, "widest_gap_cm-1": 0, "zero_point_energy_meV_per_atom": 59.6, "vibrational_free_energy_meV_per_atom": {"50 K": 59, "100 K": 58, "200 K": 48, "298 K": 30, "600 K": -61, "1000 K": -239}, "vibrational_entropy_J_per_K_mol_atoms": {"50 K": 1.5, "100 K": 5.1, "200 K": 13.5, "298 K": 20.8, "600 K": 36.3, "1000 K": 48.5}, "isochoric_heat_capacity_J_per_K_mol_atoms": {"50 K": 2.9, "100 K": 8.2, "200 K": 16.2, "298 K": 20.0, "600 K": 23.5, "1000 K": 24.4}, "isochoric_specific_heat_at_298_K_J_per_g_K": 0.534, "mean_on_site_force_constant_N_per_m": {"Li": 38, "Pb": 396, "Sn": 442, "O": 166}, "rms_displacement_along_one_axis_at_298_K_Å": null, "rms_displacement_along_one_axis_at_0_K_Å": null, "rms_displacement_by_axis_at_298_K_Å": null}, "structure": {"cell": {"a": 5.389, "b": 9.347, "c": 5.264, "beta": 109.71}, "sites": [["Li", "2a", 0, 0, 0], ["Li", "2a", 0, 0.3123, 0], ["Li", "2a", 0, 0.6694, 0], ["Li", "2b", 0, 0.1578, 0.5], ["Pb", "2b", 0, 0.491, 0.5], ["Sn", "2b", 0, 0.8251, 0.5], ["O", "4c", 0.2381, 0.8269, 0.2625], ["O", "4c", 0.232, 0.6648, 0.7428], ["O", "4c", 0.2419, 0.9811, 0.7391]], "relaxed_in": "r²SCAN", "starting_structure": "a calculated one from the Open Quantum Materials Database"}, "ground_state": {"method": "r²SCAN", "program": "dft", "energy_above_hull_meV_per_atom": 10, "magnetic_order": "none"}, "notes_on_the_results": {"notes": ["For the interpolation, each force constant, apart from the dipoles' part, which is summed by Ewald's method, is shared among its pair's periodic images, with weights that fall as the seventh power of their distance, and the shares are then adjusted to meet Born and Huang's conditions of rotational invariance and zero stress. That leaves the modes at the superlattice's own wavevectors as they were calculated.", "The mode of 2 cm⁻¹ at the zone-boundary point q = (1, 0, 0) ≡ (0, 1, 0) is within the calculation's noise of zero, and so might be imaginary.", "The zone's boundary is listed only where a wave doubles the cell. The softest mode there has 36% of its kinetic energy on Li, 32% on Sn, 19% on Pb and 13% on O. Li moves furthest.", "The spectrum has no gap wider than 6 cm⁻¹.", "A mode at Γ or on the zone's boundary is too soft, beside the calculation's noise, to be sure of its frequency or that it's real, so the displacements are unsettled and may be far off, and the sums at 50 to 200 K are less sure than the rest.", "The dispersion's lines are in the reciprocal axes of the conventional cell, and run from Γ up to the wave that doubles the primitive cell. A point with * is interpolated, which is least sure for the lowest branches, and can make a real mode imaginary, or an imaginary one real. At ζ = 0 the longitudinal modes have their shift for that direction."]}, "run_times": {"this_property": ["r²SCAN single point, 43 runs (12 atoms, 192 k-points): 20 to 32 s each on 4 vCPUs (Intel Xeon), summing to 18 min.", "r²SCAN single point, 129 runs (24 atoms, 96 k-points): 7 to 28 s each on 16 vCPUs, summing to 37 min.", "r²SCAN DFPT permittivity and Born charges with their ground state (12 atoms, 5×5×5 k-mesh, further k-points of its own for the field's response): 19 s on 16 vCPUs (Intel Xeon).", "phonopy, phonon spectrum and thermal properties from given force constants (12 atoms): 7 s on 4 vCPUs (AMD EPYC).", "phonopy, phonon spectrum and thermal properties from given force constants (12 atoms): 66 s on 1 vCPU (Intel Xeon).", "phonopy, phonon density of states from given force constants (12 atoms): 29 s on 1 vCPU (Intel Xeon).", "phonopy, phonon dispersion from given force constants (12 atoms): 1 s on 1 vCPU (Intel Xeon).", "Together these used 11 vCPU-hours."]}}